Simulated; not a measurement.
{"property": "binding of a point defect to a dislocation", "host": "ZnSe", "host_structure": "zinc-blende", "dislocation": "30° Shockley partial", "burgers_vector": "1/6⟨112⟩, 2.31 Å long", "line": "⟨110⟩", "glide_plane": "{111}", "core": "Zn core", "form": "glide set, unreconstructed", "defect": "S in place of Se", "series": ["Substitutes for Se, and its vacancy, at the 30° Shockley partial (Zn core) in ZnSe, by defect", "S in place of Se at the dislocations of ZnSe, by dislocation"], "definition": "The defect's energy in the perfect crystal less that at its best place found at the core, each over the same cell without it, so that a positive value means attraction. The defect is defined by the atoms added and removed, and may take any shape. The main value has the Fermi level at the middle of each method's own gap, and on each side the charge that HSE06 makes stable there, among those found. The cores' own bands keep their filling.", "cell": "A periodic cell of 576 atoms, 16.0 Å long along the line, has two straight dislocations of opposite sign, joined by a ribbon of intrinsic stacking fault. Each lies 19 Å from the nearest other, and the cell was strained to cancel its mean stress, except along the line. The two cores are chemically unlike, and can carry opposite charges, which shifts each one's electrostatic potential. One dislocation takes the defect.", "method": "Plane-wave PAW DFT in our DFT code, at 0 K, with no vibrations or spin–orbit coupling. Every run has a cutoff of 330 eV (the middle of its fade, and below the program's default for many elements), with our DFT code's larger frozen core for Se, and Gaussian smearing of 0.01 eV. r²SCAN relaxed the structures, at its own lattice. The values in HSE06 and a dielectric-dependent r²SCAN hybrid (15.6% exact exchange, which is 1/ε∞ in r²SCAN) are single points on those. Each supercell's energy follows our DFT code's search for lower electronic states, magnetic ones included. The reference is a perfect supercell of 576 atoms with the same length along the line. Forces are under 0.02 eV/Å, at the k-point (¼, ¼, ¼). Charged cells have Kumagai and Oba's correction, with r²SCAN's static permittivity (a mean of 9.5), and the two cells are aligned by the potential at the atoms farthest from the cores. A charge counts only where our own test finds its carriers bound to the defect, and not spread through the cell or along a core. A carrier that only a hybrid's own relaxation would trap is missed.", "search": "At the core the learned potential PET-MAD made 57 relaxations, from unlike sites and from random leaps. At each charge of the main search another learned potential relaxed 35 starts. DFT relaxed 17 structures: the lowest of those and some sites picked for their strain or bonding, and at other charges its own lowest and some with a bond opened. The perfect crystal was searched likewise, with 3 in DFT.", "known_errors": "This kind of calculation missed its small check against measurements. In Si, r²SCAN binds neutral O 44% and neutral B 90% more strongly than measured, and neutral Au 53% more weakly, though measurements average over sites. A weaker check of sites, mostly against images of nitride alloys, passed with 9 of 10: in eight cases in GaN, AlN and diamond (four from one experiment) r²SCAN puts the solute on the observed side of the core, as its size alone would, and in GaN it picks the dislocation that gathers more Al, but not the one that gathers more Mg. Binding energies in other hosts, and the charge levels, are unchecked. In 15 repeats, a cell with 1.8 times the atoms changed r²SCAN's binding by 0.025 eV (3%) on average, and by up to 0.08 eV (20%) for a charged dopant in GaAs. In 5, a longer line changed it by 0.016 eV (1%) on average. In 29 random cases, two searches from different seeds, one twice as wide and neither with exchanges of atoms, gave main values within 0.05 eV in 25. For a vacancy and an interstitial in SiC they differed by 0.6 and 0.7 eV (19 and 66%). In 6 cases the energy at some charge differed by over 0.1 eV, so the other charges and the levels are less sure. On 67 bindings in 14 semiconductors, r²SCAN in VASP differed by 0.024 eV (2%) on average, and at most by 0.18 eV (43%), for Cu in InP. That leaves out five in which VASP ended in another spin state, and those in which it gave no value. In 58 tests of r²SCAN, PBEsol and RPBE on small cells, these settings gave forces within 0.5% of those at 600 eV with the default cores.", "charge": {"at_the_core": 0, "in_the_perfect_crystal": 0}, "binding_energy_eV": {"r²SCAN": 0.07, "HSE06": 0.07, "dielectric-dependent r²SCAN hybrid": 0.07}, "agreement": "All find attraction. They span 0.00 eV, or 0% of their mean size.", "by_charge": {"+2": {"r²SCAN at the core": "leaves holes in a band", "r²SCAN in the perfect crystal": "leaves holes in a band"}, "0": {"r²SCAN at the core": "4 Zn at 2.26–2.39 Å, 0.0 μB", "r²SCAN in the perfect crystal": "4 Zn at 2.36 Å, 0.0 μB", "binding_eV": {"r²SCAN": 0.07, "HSE06": 0.07}}, "−1": {"r²SCAN at the core": "4 Zn at 2.33–2.36 Å, 1.0 μB, but not stable while the clean core is neutral, so the core itself may hold these carriers", "r²SCAN in the perfect crystal": "not calculated"}, "−2": {"r²SCAN at the core": "4 Zn at 2.29–2.40 Å, 0.0 μB, but not stable while the clean core is neutral, so the core itself may hold these carriers", "r²SCAN in the perfect crystal": "leaves electrons in a band"}}, "charge_levels": {"about": "Transitions between the charges that count, in eV above the perfect crystal's valence edge, so with no shallow, hydrogen-like ones. HSE06 has only the charges that r²SCAN makes stable, or nearly so, in or near its gap, at the core or in the crystal. The core's are given only within the window in which the clean core stays neutral, as judged by the clean array's bands and by opening or forming a bond to trap two carriers, with like trials of one.", "r²SCAN": {"crystal's_gap": 1.88, "in_the_perfect_crystal": "none found", "window": [0.57, 1.56], "at_the_core": "none found", "binding_eV_with_the_Fermi_level_at_the_window's_ends": [0.07, 0.09]}, "HSE06": {"crystal's_gap": 2.42, "in_the_perfect_crystal": "none found", "window": [0.62, 2.0], "at_the_core": "none found", "binding_eV_with_the_Fermi_level_at_the_window's_ends": [0.07, 0.09]}}, "by_place": {"about": "r²SCAN's binding at each unlike place that it relaxed, with the charge 0 there and in the perfect crystal.", "columns": ["x from the core's middle (Å)", "y", "the clean site's volume (% over the crystal's)", "nearest atoms", "binding (eV)"], "rows": [[0.0, 2.5, -1.7, "4 Zn at 2.26–2.39 Å", 0.07], [-3.4, 2.4, -0.6, "4 Zn at 2.32–2.38 Å", 0.02], [-9.3, 8.9, 0.0, "4 Zn at 2.36 Å", 0.0, "between the dislocations"], [-0.5, -4.2, 3.8, "4 Zn at 2.34–2.42 Å", -0.08]]}, "structures_in_r²SCAN": {"about": "Of the main states. Atoms are given in Å from the guest, with z along the line, and at the core y normal to {111}. The crystal's nearest neighbours are 2.45 Å apart. A Löwdin charge depends on its basis, and suits only a comparison of the two places.", "clean_core": {"period_ang": 4.01, "in_8.01_ang_of_line": {"rings_of_3_4_5_or_7_atoms": {}, "atoms_without_their_four_usual_neighbours": {"Zn bonded to 3 Se": 2}}, "shortest_and_longest_bonds_ang": {"Zn–Se": [2.36, 2.52]}, "least_and_greatest_bond_angle_deg": [94, 125]}, "at_the_core": {"ang_from_the_core's_middle": 2.5, "side": "the extra half-plane's (compressed)", "clean_site's_Voronoi_volume_percent_over_the_crystal's": -1.7, "clean_site's_neighbours": {"Zn": 4}, "electron's_potential_energy_at_the_clean_site_over_the_far_atoms'_eV": -0.5, "nearest_atoms": "4 Zn at 2.26–2.39 Å", "ang_off_its_site": 0.01, "host_atoms_that_moved_over_0.3_bonds": 0, "Lowdin_charge_e": -1.08, "moment_added_to_the_cell_muB": 0.0, "atoms": ["S 0.00 0.00 0.00", "Zn -0.01 -2.26 -0.05", "Zn -1.15 0.77 -1.91", "Zn 2.24 0.74 -0.23", "Zn -1.15 0.76 1.95", "Se 3.37 -0.15 1.73", "Se -3.39 -0.15 -1.76", "Se 2.30 3.15 -0.17", "Se -1.15 3.17 1.99", "Se -1.15 3.18 -1.99", "Se 0.00 -0.01 -3.97", "Se 0.00 -0.01 3.99", "Se -2.01 -3.41 0.50", "Se 1.99 -3.43 -0.58", "Se -3.39 -0.14 2.22", "Se 3.37 -0.15 -2.24", "Zn 3.23 -2.58 1.44"]}, "in_the_perfect_crystal": {"nearest_atoms": "4 Zn at 2.36 Å", "ang_off_its_site": 0.0, "host_atoms_that_moved_over_0.3_bonds": 0, "Lowdin_charge_e": -1.08, "moment_added_to_the_cell_muB": 0.0, "relaxation_volume_from_the_cell's_pressure_ang3": -6.8, "atoms": ["S 0.00 0.00 0.00", "Zn 0.00 -2.36 0.00", "Zn -1.11 0.79 1.93", "Zn 2.23 0.79 0.00", "Zn -1.11 0.79 -1.93", "Se -1.15 3.25 1.99", "Se 1.15 -3.25 1.99", "Se -1.15 3.25 -1.99", "Se -3.44 0.00 1.99", "Se -3.44 0.00 -1.99", "Se 3.45 0.00 1.99", "Se 1.15 -3.25 -1.99", "Se 2.30 3.25 0.00", "Se -2.30 -3.25 0.00", "Se 3.45 0.00 -1.99", "Se 0.00 0.00 3.98", "Se 0.00 0.00 -3.98"]}}, "run_times": ["r²SCAN relaxation of the host alone in the dipole's cell, with a search for lower electronic states, in our DFT code (576 atoms): 45 s on one H100.", "a search of a defect's sites and shapes, with the learned potential PET-MAD, 2 runs (576 atoms): 215 to 236 s each on 16 vCPUs (AMD EPYC).", "r²SCAN relaxation of the defect in the dipole's cell, with a search for lower electronic states, in our DFT code, 17 runs (576 atoms): 43 to 252 s each on one H100.", "relaxations with a learned potential, and not DFT, 7 runs (576 atoms): 5 to 9 s each on one shared H100.", "r²SCAN relaxation of the host after the guest has left, in the dipole's cell, with a search for lower electronic states, in our DFT code, 3 runs (576 atoms): 53 to 59 s each on one H100.", "HSE06 single point of the defect in the dipole's cell, with a search for lower electronic states, in our DFT code, 3 runs (576 atoms): 101 to 103 s each on one H100.", "HSE06 single point of the host alone in the dipole's cell, with a search for lower electronic states, in our DFT code (576 atoms): 102 s on one H100.", "r²SCAN relaxation of carriers that the clean core traps, in the dipole's cell, with a search for lower electronic states, in our DFT code, 6 runs (576 atoms): 46 to 294 s each on one H100.", "HSE06 single point of carriers that the clean core traps, in the dipole's cell, with a search for lower electronic states, in our DFT code (576 atoms): 100 s on one H100.", "dielectric-dependent r²SCAN hybrid single point of the defect in the dipole's cell, with a search for lower electronic states, in our DFT code (576 atoms): 136 s on one H100.", "dielectric-dependent r²SCAN hybrid single point of the host alone in the dipole's cell, with a search for lower electronic states, in our DFT code (576 atoms): 134 s on one H100.", "r²SCAN relaxation of the host alone in the perfect supercell, with a search for lower electronic states, in our DFT code (576 atoms): 46 s on one H100.", "r²SCAN relaxation of the defect in the perfect supercell, with a search for lower electronic states, in our DFT code, 3 runs (576 atoms): 44 to 55 s each on one H100.", "HSE06 single point of the defect in the perfect supercell, with a search for lower electronic states, in our DFT code (576 atoms): 102 s on one H100.", "HSE06 single point of the host alone in the perfect supercell, with a search for lower electronic states, in our DFT code (576 atoms): 96 s on one H100.", "dielectric-dependent r²SCAN hybrid single point of the defect in the perfect supercell, with a search for lower electronic states, in our DFT code (576 atoms): 137 s on one H100.", "dielectric-dependent r²SCAN hybrid single point of the host alone in the perfect supercell, with a search for lower electronic states, in our DFT code (576 atoms): 143 s on one H100."]}